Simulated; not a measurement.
{"formula": "Tl3P11", "space_group": "Cm", "property": "effective masses", "method": {"name": "r²SCAN+rVV10 without spin–orbit coupling or phonons, as the bare bands' conductivity masses, averaged over each edge's carriers at 300 K", "program": "The DFT code and BoltzTraP2 26.3.1", "known_error": "In our tests against HSE06 with spin–orbit coupling, r²SCAN's mean masses were 8% off for the electrons of 12 semiconductors and 13% off for the holes of nine, which were mostly too light."}, "notes": ["A carrier's mass is the harmonic mean over directions.", "The distance to the next band is the least at one k-point, among the states within 0.1 eV of the edge.", "Spin–orbit coupling on its heavy atoms can change the masses markedly.", "Coordinates of k are in the reciprocal axes of the conventional cell.", "The remaining notes are on the crystal's structure and ground state.", "Without spin–orbit coupling, a narrow gap in r²SCAN+rVV10 of a compound of Sb, Te, Hg or Tl can be too wide as well as too narrow.", "With spin–orbit coupling a gap in r²SCAN+rVV10 is usually too narrow, so it needn't be nearer the real one than the gap without."], "values": {"electron_mass_mₑ": 0.6, "electron_masses_by_direction_mₑ": {"at 27° from the normal to the bc plane": 0.29, "at 12° from [10−1]": 1.2, "along b": 1.4}, "electron_density_of_states_mass_mₑ": 1.1, "effective_density_of_conduction_states_at_300_K_per_cm3": 2.9e+19, "conduction_bottom_at": "near k = (0.9, 0, −0.44)", "distance_to_the_next_conduction_band_eV": 0.05, "hole_mass_mₑ": 0.81, "hole_masses_by_direction_mₑ": {"at 3° from a": 0.47, "at 3° from the normal to the ab plane": 1.1, "along b": 1.6}, "hole_density_of_states_mass_mₑ": 1.4, "effective_density_of_valence_states_at_300_K_per_cm3": 4.1e+19, "valence_top_at": "near k = (0.93, 0, −0.17)", "distance_to_the_next_valence_band_eV": 0.88}, "structure": {"cell": {"a": 12.926, "b": 9.091, "c": 6.73, "beta": 121.95}, "sites": [["Tl", "2a", 0, 0, 0], ["Tl", "2a", 0.2547, 0, 0.0733], ["Tl", "2a", 0.5017, 0, 0.7073], ["P", "2a", 0.1398, 0, 0.5322], ["P", "2a", 0.4832, 0, 0.1142], ["P", "2a", 0.7857, 0, 0.044], ["P", "4b", 0.0422, 0.1957, 0.5462], ["P", "4b", 0.0825, 0.3021, 0.2854], ["P", "4b", 0.2749, 0.3751, 0.5228], ["P", "4b", 0.3402, 0.3176, 0.287]], "relaxed_in": "r²SCAN+rVV10", "starting_structure": "a calculated one from the Open Quantum Materials Database"}, "ground_state": {"method": "r²SCAN+rVV10", "program": "dft", "energy_above_hull_meV_per_atom": 81, "magnetic_order": "none"}, "run_times": {"this_property": ["r²SCAN+rVV10 single point with band energies, 6 runs (14 atoms, 75 k-points): from 7 s (bands at 46 k-points) to 61 s (bands at 320 k-points) on 16 vCPUs, summing to 3.0 min.", "r²SCAN+rVV10 single point with band energies (14 atoms, 75 k-points, bands at 1 k-point): 21 s on 4 vCPUs (Intel Xeon).", "BoltzTraP2, band interpolation and Boltzmann transport (14 atoms, 3 bands, 808 irreducible k-points): 30 s on 4 vCPUs (AMD EPYC).", "Together these used 52 vCPU-minutes."]}}